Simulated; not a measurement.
{"formula": "GaN", "crystal": "GaN", "space_group": "P6_3mc", "property": "how much a point defect lowers the lattice thermal conductivity", "of": {"defect": "Mn on Ga's site", "site": "2b (0.3333, 0.6667, 0)", "charge": 0, "unpaired_electrons": 4, "guest's_distance_from_that_site_in_r²SCAN_Å": 0.01, "masses_amu": {"Mn": 54.9, "Ga": 69.7}, "1e20_per_cm3_as_percent_of_the_atoms": 0.11}, "series": ["Defects on Ga's site in GaN, at a charge of 0, as scatterers of heat", "Mn on Ga's site in GaN, at each charge, as a scatterer of heat", "Mn on Ga's site in different crystals, at a charge of 0, as a scatterer of heat"], "method": {"programs": "VASP 6.6.1 for the forces, phono3py 4.13 for three-phonon scattering and the Boltzmann equation, FourPhonon 1.3 for four-phonon scattering, and our own scripts for the sum over the three lowest branches, isotope scattering (by Tamura's formula), relaxations, force constants and T-matrix", "steps": ["The defect's spin and starting structure were taken from a separate search of ours in VASP, among several structures. By that search's energies in r²SCAN, set against HSE06's band edges, this is its stable charge for Fermi levels from 1.36 to 1.96 eV above the valence-band top, in a gap of 3.21 eV.", "It was relaxed in r²SCAN in supercells of 72 and 192 sites, and from r²SCAN's structure in HSE06 and in PBEsol in 72, each at that method's own lattice constants, with its spin held. Since one k-point can distort a defect in the small supercell, r²SCAN relaxed it there with 3 symmetric ones, and the force that one alone then leaves was taken out of the other two methods' relaxations. Its distances and stretching constants are given for the large supercell in r²SCAN, and for the small one in the other two. ", "In each of those, force constants were calculated for the guest and its first neighbours, and for any far-moved or spin-bearing atoms and their neighbours, by moves of ±0.02 Å, with symmetry used for equivalent atoms. In r²SCAN's small supercell that was done for the nearest 18 atoms, out to about the second neighbours, and every method takes the outer ones' part from there. HSE06 and PBEsol take the change from the small supercell to the large one from r²SCAN. Further out, to about 9 Å, the change in the force constants comes from the defect's strain and the pure crystal's third-order constants.", "Each phonon's rate of scattering is the T-matrix's, which holds to all orders for one defect in an endless crystal (after Mingo and others, 2010). It's averaged over the defect's orientations, multiplied by the concentration, and added to the phonon's other rates. A rate that is given for a frequency is a weighted mean over the phonons within about 12% of it, each scaled to it as the fourth power (or within about 20% and as the square, for the pure crystal's). So near a sharp resonance it can be far from the rate at that very frequency. Mass and bonds interfere, so their separate parts don't add up to the whole. A resonance here is a frequency at which one scattering channel's phase shift rises through an odd multiple of π/2, where that channel scatters as strongly as it can. It may be sharp or very broad, and is counted only if the shift goes on by at least 0.1π before it falls back. The shifts are found with the crystal's spectrum smoothed over about 0.2% of its highest frequency, so a resonance that needs a sharper feature of that spectrum, such as a flat band's edge, isn't counted. In 200 tests on coarser grids of frequencies and wavevectors, 96% gave the same result within 3%. In the others the lowest resonance moved by up to 60%, or was found on only one grid.", "The pure crystal was relaxed in each method, at 0 K and with no thermal expansion. HSE06's was relaxed in r²SCAN with the hybrid's change in the forces and stress added, as found in a supercell of 72 atoms.", "Its harmonic force constants come from moving each atom by ±0.02 Å, in r²SCAN in a supercell of 192 atoms. HSE06's and PBEsol's are those, plus the method's own difference from r²SCAN in 72 atoms. Each supercell has one k-point, away from Γ, and a cutoff of 420 eV. The dipoles' long-range part has VASP's Born charges in PBEsol, and the electronic permittivity in r²SCAN from our DFT code. It's multiplied by 1.05 in HSE06 and 0.91 in PBEsol, as fitted to their distant force constants.", "Its third- and fourth-order constants were fitted to the forces in small, randomly shaken supercells, in r²SCAN and in PBEsol. HSE06 has no fit of its own. It takes r²SCAN's, with the third order multiplied by 0.99, the ratio of the two methods' cubic forces in one shaken supercell.", "The conductivity is the lattice's alone, with three-phonon, four-phonon and natural isotope scattering, and is a mean over directions unless one is named. Relaxation times were summed over a mesh of 10,935 wavevectors, except in the three lowest branches, which our own script summed over 6,000 distinct ones that crowd towards Γ. There the three- and four-phonon rates are interpolated, with the three-phonon ones near Γ calculated on meshes two and four times as fine. For longer waves than were calculated, both are taken to fall as the square of the frequency. What the full solution of the Boltzmann equation adds to the relaxation times' result was taken from a mesh of 2,025 wavevectors, and the tunnelling between branches was added."], "known_error": "This method missed our pass mark against measurements at 300 K. For 11 impurities that give few free carriers, r²SCAN's added thermal resistivity is typically off by a factor of 1.6, either way, where the mark was 1.5. The worst three are off by 2.5 to 3, and the conductivity itself typically by 22%. Of 21 pairs of their samples that differ clearly, 15 are in the right order. A twelfth impurity gave no result. The change in the force constants is cut off beyond the nearest atoms, in every method alike. Against r²SCAN's own forces for a frozen sound wave, on ten dopants, that put the bonds' part of the scattering off by about 10% in the middle of the acoustic band, and by a typical factor of 1.5 (2.7 at worst) at the lowest frequencies tested, either way. Against published calculations of 12 defects, r²SCAN's added resistivity is within 40% for nine. For three shallow dopants it's about two to four times smaller than theirs, which we haven't explained."}, "results": {"r²SCAN": {"mean_conductivity_at_300_K_W_per_m_K": {"pure": 236, "1e17 per cm³": 236, "1e18 per cm³": 233, "1e19 per cm³": 211, "1e20 per cm³": 124, "1e21 per cm³": 39.1}, "defects_per_cm3_that_lower_it_by": {"a tenth": 9.3e+18, "half": 1.1e+20}, "with_1e20_defects_per_cm3": {"fall_at_300_K_percent": 48, "added_thermal_resistivity_at_300_K_m_K_per_kW": 3.9, "conductivity_at_300_K_with_part_of_the_scattering_W_per_m_K": {"the change of mass alone": 215, "the change of the bonds alone": 120}, "other_conductivities_W_per_m_K": {"across c, at 300 K": {"pure": 234, "with_defects": 125}, "along c, at 300 K": {"pure": 241, "with_defects": 120}, "at 200 K": {"pure": 388, "with_defects": 165}, "at 400 K": {"pure": 169, "with_defects": 99.7}, "at 600 K": {"pure": 106, "with_defects": 72.2}, "with boundaries that limit free paths to 20 nm, at 300 K": {"pure": 21.3, "with_defects": 18.2}, "with boundaries that limit free paths to 100 nm, at 300 K": {"pure": 61.5, "with_defects": 42.3}, "with boundaries that limit free paths to 1000 nm, at 300 K": {"pure": 147, "with_defects": 78.1}}, "below_which_half_of_the_heat_is_carried_by_relaxation_times_at_300_K": {"frequency_THz": {"pure": 3.5}, "free_path_nm": {"pure": 350}}, "mean_scattering_rates_of_phonons_at_300_K_per_ns": {"1 THz": {"by_the_defects": 0.23, "by_their_mass_alone": 0.002, "by_their_bonds_alone": 0.23, "in_the_pure_crystal": 1.3}, "1.5 THz": {"by_the_defects": 1.2, "by_their_mass_alone": 0.01, "by_their_bonds_alone": 1.3, "in_the_pure_crystal": 2.2}, "2 THz": {"by_the_defects": 4.3, "by_their_mass_alone": 0.034, "by_their_bonds_alone": 4.4, "in_the_pure_crystal": 3.9}, "3 THz": {"by_the_defects": 27, "by_their_mass_alone": 0.2, "by_their_bonds_alone": 45, "in_the_pure_crystal": 12}, "4 THz": {"by_the_defects": 55, "by_their_mass_alone": 0.96, "by_their_bonds_alone": 48, "in_the_pure_crystal": 30}, "6 THz": {"by_the_defects": 26, "by_their_mass_alone": 7.0, "by_their_bonds_alone": 30, "in_the_pure_crystal": 27}}}, "lowest_resonance": {"frequency_THz": 3.7}, "the_guest's_neighbours": [{"to": "2 N", "stretching_constant_eV_per_Å2": 5.7}, {"to": "2 N", "distance_Å": 1.98, "stretching_constant_eV_per_Å2": 5.0}], "Ga's_neighbours_in_the_pure_crystal": [{"to": "4 N", "distance_Å": 1.95, "stretching_constant_eV_per_Å2": 8.2}], "principal_stiffnesses_against_moving_that_atom_alone_eV_per_Å2": {"Mn": [9.6, 15.7, 16.7], "Ga in the pure crystal": [18.7, 19.2, 19.2]}}, "HSE06": {"mean_conductivity_at_300_K_W_per_m_K": {"pure": 234, "1e17 per cm³": 234, "1e18 per cm³": 228, "1e19 per cm³": 191, "1e20 per cm³": 94.5, "1e21 per cm³": 27.1}, "defects_per_cm3_that_lower_it_by": {"a tenth": 4.4e+18, "half": 6e+19}, "with_1e20_defects_per_cm3": {"fall_at_300_K_percent": 60, "added_thermal_resistivity_at_300_K_m_K_per_kW": 6.3, "conductivity_at_300_K_with_part_of_the_scattering_W_per_m_K": {"the change of mass alone": 216, "the change of the bonds alone": 92.9}, "other_conductivities_W_per_m_K": {"across c, at 300 K": {"pure": 235, "with_defects": 97.3}, "along c, at 300 K": {"pure": 234, "with_defects": 89.0}, "at 200 K": {"pure": 390, "with_defects": 120}, "at 400 K": {"pure": 167, "with_defects": 78.8}, "at 600 K": {"pure": 104, "with_defects": 59.3}, "with boundaries that limit free paths to 20 nm, at 300 K": {"pure": 21.5, "with_defects": 17.5}, "with boundaries that limit free paths to 100 nm, at 300 K": {"pure": 60.9, "with_defects": 37.6}, "with boundaries that limit free paths to 1000 nm, at 300 K": {"pure": 144, "with_defects": 61.4}}, "below_which_half_of_the_heat_is_carried_by_relaxation_times_at_300_K": {"frequency_THz": {"pure": 3.4}, "free_path_nm": {"pure": 370}}, "mean_scattering_rates_of_phonons_at_300_K_per_ns": {"1 THz": {"by_the_defects": 0.71, "by_their_mass_alone": 0.0019, "by_their_bonds_alone": 0.71, "in_the_pure_crystal": 1.2}, "1.5 THz": {"by_the_defects": 4.2, "by_their_mass_alone": 0.01, "by_their_bonds_alone": 4.3, "in_the_pure_crystal": 2.1}, "2 THz": {"by_the_defects": 17, "by_their_mass_alone": 0.033, "by_their_bonds_alone": 17, "in_the_pure_crystal": 3.9}, "3 THz": {"by_the_defects": 79, "by_their_mass_alone": 0.19, "by_their_bonds_alone": 97, "in_the_pure_crystal": 12}, "4 THz": {"by_the_defects": 75, "by_their_mass_alone": 0.87, "by_their_bonds_alone": 68, "in_the_pure_crystal": 30}, "6 THz": {"by_the_defects": 32, "by_their_mass_alone": 6.8, "by_their_bonds_alone": 35, "in_the_pure_crystal": 29}}}, "lowest_resonance": {"frequency_THz": 3.7}, "the_guest's_neighbours": [{"to": "2 N", "stretching_constant_eV_per_Å2": 5.5}, {"to": "1 N"}, {"to": "1 N", "distance_Å": 1.99, "stretching_constant_eV_per_Å2": 4.0}], "Ga's_neighbours_in_the_pure_crystal": [{"to": "3 N", "distance_Å": 1.94, "stretching_constant_eV_per_Å2": 8.1}, {"to": "1 N", "distance_Å": 1.95, "stretching_constant_eV_per_Å2": 7.6}], "principal_stiffnesses_against_moving_that_atom_alone_eV_per_Å2": {"Mn": [9.5, 15.7, 17.2], "Ga in the pure crystal": [18.4, 19.4, 19.4]}}, "PBEsol": {"mean_conductivity_at_300_K_W_per_m_K": {"pure": 221, "1e17 per cm³": 221, "1e18 per cm³": 219, "1e19 per cm³": 203, "1e20 per cm³": 130, "1e21 per cm³": 44.6}, "defects_per_cm3_that_lower_it_by": {"a tenth": 1.3e+19, "half": 1.5e+20}, "with_1e20_defects_per_cm3": {"fall_at_300_K_percent": 41, "added_thermal_resistivity_at_300_K_m_K_per_kW": 3.2, "conductivity_at_300_K_with_part_of_the_scattering_W_per_m_K": {"the change of mass alone": 202, "the change of the bonds alone": 126}, "other_conductivities_W_per_m_K": {"across c, at 300 K": {"pure": 220, "with_defects": 130}, "along c, at 300 K": {"pure": 223, "with_defects": 129}, "at 200 K": {"pure": 367, "with_defects": 181}, "at 400 K": {"pure": 157, "with_defects": 102}, "at 600 K": {"pure": 97.0, "with_defects": 71.6}, "with boundaries that limit free paths to 20 nm, at 300 K": {"pure": 20.6, "with_defects": 17.7}, "with boundaries that limit free paths to 100 nm, at 300 K": {"pure": 58.6, "with_defects": 41.6}, "with boundaries that limit free paths to 1000 nm, at 300 K": {"pure": 138, "with_defects": 80.2}}, "below_which_half_of_the_heat_is_carried_by_relaxation_times_at_300_K": {"frequency_THz": {"pure": 3.4}, "free_path_nm": {"pure": 350}}, "mean_scattering_rates_of_phonons_at_300_K_per_ns": {"1 THz": {"by_the_defects": 0.16, "by_their_mass_alone": 0.0022, "by_their_bonds_alone": 0.15, "in_the_pure_crystal": 1.3}, "1.5 THz": {"by_the_defects": 0.81, "by_their_mass_alone": 0.011, "by_their_bonds_alone": 0.82, "in_the_pure_crystal": 2.4}, "2 THz": {"by_the_defects": 2.7, "by_their_mass_alone": 0.037, "by_their_bonds_alone": 2.8, "in_the_pure_crystal": 4.1}, "3 THz": {"by_the_defects": 18, "by_their_mass_alone": 0.22, "by_their_bonds_alone": 34, "in_the_pure_crystal": 13}, "4 THz": {"by_the_defects": 45, "by_their_mass_alone": 1.2, "by_their_bonds_alone": 38, "in_the_pure_crystal": 33}, "6 THz": {"by_the_defects": 27, "by_their_mass_alone": 7.1, "by_their_bonds_alone": 30, "in_the_pure_crystal": 29}}}, "lowest_resonance": {"frequency_THz": 3.7}, "the_guest's_neighbours": [{"to": "3 N", "distance_Å": 1.95, "stretching_constant_eV_per_Å2": 6.4}, {"to": "1 N", "stretching_constant_eV_per_Å2": 5.1}], "Ga's_neighbours_in_the_pure_crystal": [{"to": "4 N", "distance_Å": 1.95, "stretching_constant_eV_per_Å2": 7.9}], "principal_stiffnesses_against_moving_that_atom_alone_eV_per_Å2": {"Mn": [9.5, 16.0, 16.6], "Ga in the pure crystal": [17.7, 18.4, 18.4]}}}, "structure": {"host": {"cell_in_Å": {"r²SCAN": {"a": 3.189, "c": 5.193}, "HSE06": {"a": 3.184, "c": 5.18}, "PBEsol": {"a": 3.181, "c": 5.182}}, "sites_in_r²SCAN": [["Ga", "2b", 0.3333, 0.6667, 0.0], ["N", "2b", 0.3333, 0.6667, 0.3768]], "starting_structure": "a calculated one from the Materials Project"}, "the_guest's_place_in_r²SCAN_as_fractions_of_the_cell": [0.335, 0.667, 0.998], "nearby_atoms_in_r²SCAN_in_Å_from_the_guest_with_x_along_a_and_y_in_the_plane_of_a_and_b": [["Mn", 0.0, 0.0, 0.0], ["N", 1.59, -0.98, -0.61], ["N", -0.05, 1.88, -0.62], ["N", -1.61, -0.93, -0.69], ["N", 0.05, 0.03, 1.99], ["Ga", 1.58, -0.94, -2.58], ["Ga", -0.03, 1.84, -2.58], ["Ga", -1.57, -0.91, 2.59], ["Ga", 3.17, -0.01, 0.02], ["Ga", 1.57, 2.76, 0.02], ["Ga", -3.18, 0.01, 0.0], ["Ga", -1.59, -2.76, 0.0], ["Ga", 1.61, -0.92, 2.62], ["Ga", 0.0, 1.86, 2.62], ["Ga", -1.62, 2.78, 0.02], ["Ga", 1.6, -2.8, 0.02], ["Ga", -1.61, -0.93, -2.62], ["N", -0.01, 0.0, -3.23]]}, "notes": {"on all the methods": ["These values are for this defect alone, spread at random, with no clusters or precipitates. The higher concentrations may be far more than the crystal can dissolve.", "Scattering by the defect's spin, or by its hopping between equivalent distortions, is left out.", "Spin–orbit coupling is left out.", "In r²SCAN, the added resistivity at 1e20 per cm³ changes by 1.5% without the finest mesh of wavevectors, by relaxation times, and by 12% if the second neighbours' own force constants come from the strain alone.", "In the small supercell, one k-point leaves a force of up to 0.16 eV/Å in r²SCAN on the structure that was relaxed with several. So the defect feels its periodic images strongly there, and the other methods' differences from r²SCAN are less sure.", "The pure crystal's own force constants and scattering rates were calculated once beforehand, in 599 core-hours, which the runs below leave out."], "on HSE06": ["Left free, it lost some of the symmetry of r²SCAN's structure in the small supercell, but gained under 1 meV by that. The single k-point lacks that symmetry too and is the likely cause, so it was relaxed again with the symmetry held, and that is the structure used."], "on PBEsol": ["Its highest filled level lies only 0.22 eV below the lowest empty one of that spin. The force constants are sensitive to that gap, and phonons may also scatter by exciting the electrons, which is left out."]}, "run_times": ["r²SCAN relaxation in VASP, 4 runs (72 to 192 atoms): 1,389 to 11,440 s each on 32 vCPUs (AMD EPYC, Intel Xeon).", "r²SCAN relaxation in VASP (72 atoms): 1,542 s on 16 vCPUs (AMD EPYC).", "r²SCAN force constants in VASP, 12 runs (72 atoms): 1,032 to 1,949 s each on 16 vCPUs (AMD EPYC, Intel Xeon).", "the change in the force constants, and the supercell's stability, 4 runs: 2 s each on 4 vCPUs (AMD EPYC).", "r²SCAN force constants in VASP, 4 runs (192 atoms): 5,445 to 8,889 s each on 32 vCPUs (AMD EPYC, Intel Xeon).", "the T-matrix, and the Boltzmann equation in phono3py, 3 runs: 182 to 293 s each on 16 vCPUs (AMD EPYC, Intel Xeon).", "the scattering's phase shifts, for any resonances, 3 runs: 66 to 85 s each on 16 vCPUs (AMD EPYC).", "HSE06 relaxation in VASP, 2 runs (72 atoms): 1,793 to 2,014 s each on 32 vCPUs (AMD EPYC).", "HSE06 single point, with the orbitals' phases, in VASP (72 atoms): 1,181 s on 32 vCPUs (Intel Xeon).", "HSE06 force constants in VASP, 4 runs (72 atoms): 5,173 to 8,643 s each on 32 vCPUs (AMD EPYC, Intel Xeon).", "PBEsol relaxation in VASP (72 atoms): 373 s on 16 vCPUs (Intel Xeon).", "PBEsol force constants in VASP (72 atoms): 2,241 s on 16 vCPUs (AMD EPYC)."]}